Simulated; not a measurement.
{"formula": "LiGaS2", "space_group": "Pna2_1", "property": "relaxed structure and ground state", "method": {"name": "r²SCAN0", "program": "dft", "in_general": "The crystal is relaxed with density functional theory in a plane-wave PAW code, using r²SCAN0, a hybrid of r²SCAN with a quarter of exact exchange, with spin. DFT starts from a learned potential's guess (PET-MAD or PET-OMat) where that lies near the starting structure, and from the starting structure too where the guess goes far. A few collinear magnetic orders are tried wherever a moment survives, and the relaxation keeps the starting symmetry unless such an order lowers it. All this is at 0 K, for perfectly ordered crystals, without zero-point energy, spin–orbit coupling, a Hubbard U or long-range dispersion forces. Here r²SCAN relaxes each crystal first and searches its magnetic orders. r²SCAN0 then relaxes it again on a coarser k-mesh, and its energy is corrected to the usual mesh by the change that r²SCAN shows between the two. In HSE06, where we tested it, that leaves an error of about 2 meV per atom in an insulator, and up to 20 in a metal. Where both functionals give a crystal no moments and a gap of over 0.15 eV, and r²SCAN shows that the coarser mesh displaces its structure, that is corrected in the same way."}, "values": {"volume_Å3_per_atom": 19.93, "density_g_per_cm3": 2.93, "formation_energy_eV_per_atom": -1.267, "band_gap_eV": 5.35, "least_direct_gap_eV": 5.35, "magnetic_order": "none"}, "structure": {"cell": {"a": 6.526, "b": 7.864, "c": 6.215}, "sites": [["Li", "4a", 0.0853, 0.1218, 0], ["Ga", "4a", 0.0725, 0.6262, 0.0051], ["S", "4a", 0.0654, 0.6157, 0.3712], ["S", "4a", 0.0961, 0.1374, 0.3913]], "relaxed_in": "r²SCAN0", "starting_structure": "a measured one from the Crystallography Open Database", "before_relaxation": {"space_group": "Pna2_1", "cell": {"a": 6.513, "b": 7.863, "c": 6.218}, "sites": [["Li", "4a", 0.083, 0.123, 0], ["Ga", "4a", 0.0735, 0.626, 0.0068], ["S", "4a", 0.0662, 0.6164, 0.3734], ["S", "4a", 0.0944, 0.1367, 0.392]]}}, "measured": ["Measured at an unlisted temperature: a = 6.513 Å, b = 7.863 Å and c = 6.218 Å (Isaenko et al., Crystal Research and Technology 38, 379, 2003; COD 1531588). The relaxed volume is 0.2% larger. In the measured cell, the relaxed fractional coordinates put every atom within 0.02 Å of its measured place."], "notes_on_the_results": {"notes": ["Relaxed LiGaS₂: space group Pna2_1, 16 atoms in the primitive cell, 19.93 Å³ per atom, 2.93 g/cm³", "Neighbours: Li has 4 S (2 at 2.42, 1 at 2.44 and 1 at 2.45 Å) [LiS₄ tetrahedron, angles 107 to 115°]. Ga has 4 S (1 at 2.26, 1 at 2.27 and 2 at 2.28 Å) [GaS₄ tetrahedron]. S1 has 2 Ga at 2.26 and 2.28 Å and 2 Li at 2.42 Å. S2 has 2 Ga at 2.27 and 2.28 Å and 2 Li at 2.44 and 2.45 Å. The shortest Li–Ga distance is 3.73 Å, Ga–Ga 3.80 Å and Li–Li 3.82 Å.", "Formation energy: −1.267 eV per atom, from bcc Li (space group Im-3m), α-Ga (space group Cmce) and orthorhombic S₈ (space group Fddd).", "Magnetism: no moments.", "r²SCAN had relaxed the crystal to 20.06 Å³ per atom.", "Band gap (r²SCAN0): 5.35 eV, direct, at Γ. On this structure r²SCAN's gap is 3.74 eV, and direct."]}, "run_times": {"this_calculation": ["r²SCAN single point, 4 runs (16 atoms): from 5 s (12 k-points) to 23 s (120 k-points) on 4 vCPUs (AMD EPYC), summing to 62 s.", "r²SCAN relaxation (16 atoms, 36 k-points, 5 steps): 22 s on 4 vCPUs (AMD EPYC).", "r²SCAN0 relaxation (16 atoms, 12 k-points, 4 steps): 25 s on 16 vCPUs (AMD EPYC).", "r²SCAN single point with band energies (16 atoms, 36 k-points, bands at 55 k-points): 21 s on 16 vCPUs (AMD EPYC).", "r²SCAN single point with band energies (16 atoms, 36 k-points, bands at 4 k-points): 7 s on 4 vCPUs (AMD EPYC).", "r²SCAN0 single point with band energies (16 atoms, 3×3×3 k-mesh, bands at 2 k-points): 26 s on 16 vCPUs (AMD EPYC).", "Together these used 25 vCPU-minutes."]}}